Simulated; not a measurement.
{"series": "Guests making the same hops into vacancies of amorphous TiB₂, in which only the guest changes", "guest": "Rh", "host": "amorphous TiB₂", "what": "One Rh atom on a site of Ti, hopping into a vacancy of that site's element beside it. A real glass needn't diffuse by vacancies, which can close up, above all when it's warm.", "method": "Plane-wave PAW DFT in our DFT code, in neutral cells at the host's own lattice, with a Gaussian smearing of 0.1 eV and no vibrational terms. r²SCAN relaxed the atoms to about 0.025 eV/Å, and ran climbing-image elastic bands to 0.06, at the one k-point (¼, ¼, ¼) and without the program's default test that a top has only one unstable direction. Its energies are single points with a search for lower electronic states, on a shifted 2×2×2 mesh, with a smooth cutoff centred on 510 eV, and are extrapolated to no smearing. PBEsol and RPBE have the same structures, scaled to the host's volume in that functional, with no relaxation or search of their own, so a very low barrier can come out negative. They start from r²SCAN's state, or for a foreign guest from V to Ni afresh, with a moment on it.", "search": "The learned potential PET-MAD-S 1.6 tried 24 random vacancies, each with up to three of its nearest like atoms. 24 stayed open at both ends of a hop with a barrier, and each took its easiest such hop. r²SCAN ran 12 of them for the host's own atom, and these are among those that it confirmed. So they aren't a fair sample of all its sites, and probably favour that atom over a guest. A guest starts from that atom's band. The potential also relaxed three bowed paths for it, and r²SCAN ran the lowest that went another way, if that was about as low. Other neighbours' hops, and the vacancy's way back round the guest, weren't tried.", "definitions": "The substitution energy is that of exchanging a host atom for the guest, with both elements as reservoirs. It and the binding count from any lower state to which the host relaxed once its atom was put back (host_settled_by_eV). A vacancy's formation energy is against its own element too. The binding is positive where the guest makes the vacancy cheaper to form. The barrier is the path's top over its start. The activation over the host's own atom is the guest's barrier, less that atom's on the same hop and less the binding. An element's reference is its crystal, relaxed in each functional: face-centred cubic Rh; hexagonal close-packed Ti. A rate is (kT/h) exp(−barrier/kT), with that prefactor assumed, for a guest that is already at the start. It ignores the hop back, and so is no rate of diffusion. Neighbours lie within 0.45 Å of the sum of the two covalent radii. Charges and volumes are Bader's, and are null where the program warned of unstable basins at or beside the guest, and for Be, whose charges proved erratic. Moments are Hirshfeld's, and in a host that is otherwise no magnet a small one on the cell alone may be an artefact. atoms_near lists those within 3.6 Å of the guest, by their x, y and z from it in Å. band is at the one k-point, and gives each image's distance of the guest from its start in Å, and its energy in eV. Of the other bands, an unfinished one was usually stopped as too high, so its top is no saddle, and one to no well ends under 0.05 eV below its top. band's_warnings are the program's own codes. estimated_change_at_a_relaxed_volume_eV comes from the pressures and the bulk modulus, and isn't included in any value.", "lab_check": "This sort of host hasn't been checked. In metallic glasses, changes between guests in the main method's mean activation over the host's own atom missed those in measured activation energies of diffusion by 105% of their size.", "known_errors": "Sites differ, and one guest's barriers in one host scatter by a median 60% of their mean. A missed path leaves a barrier too high. Twice as many bowed paths from another seed moved 48 barriers by a mean of 0.000 eV (0.0% of their mean size). Going from the one k-point to the mesh moved 1309 barriers of voids and vacancies by a mean of 0.05 eV (5% of their mean size), and a 3×3×3 mesh then moved 16 voids' barriers by a mean of 0.02 eV (1% of their mean size). VASP's r²SCAN, on the same structures, differed from 23 barriers by a mean of 0.005 eV (0.5% of their mean size). The test of a top's order left 13 voids' barriers unchanged, 12 of them in metallic glasses. Three more, in trial cells of nitrides, gave no comparison, as the repeat found a lower start. No larger cell was tried.", "the_host": {"cells": "3 periodic cells with no surface, chosen from four or five for a low energy and no strong Bragg peak, though so small a cell can be partly ordered or demixed. Learned potentials quenched them from the melt (NEP89, under 1 GPa, at about 100 and 500 K/ps). The learned PET-MAD-S 1.6 annealed each briefly and kept whichever of 450 or more local disturbances, swaps of unlike atoms among them, lowered it, and r²SCAN relaxed it to about zero stress. Such a glass can still settle further, and a deposited film can be more porous, less pure or crystalline.", "atoms_in_a_cell": {"B": 80, "Ti": 40}, "in_r²SCAN_without_spin": {"density_g_cm3": 4.17, "one_cell's_rough_bulk_modulus_GPa": 210, "states_at_the_Fermi_level_per_eV_and_atom": 0.28, "mean_Bader_charges_e": {"B": -0.72, "Ti": 1.43}}}, "over_the_hops": {"on_Ti_sites": {"substitution_energy_eV": {"count": 4, "mean": {"r²SCAN": 1.21, "PBEsol": 1.15, "RPBE": 1.07}, "r²SCAN's_range": [0.98, 1.52], "r²SCAN's_standard_error": 0.12, "methods'_agreement_beyond_0.05_eV": {"on_each_member's_sign": {"agree": 4, "disagree": 0}, "on_each_pair's_order": {"agree": 6, "disagree": 0}}}, "binding_to_the_vacancy_eV": {"count": 4, "mean": {"r²SCAN": -0.01, "PBEsol": 0.02, "RPBE": 0.0}, "r²SCAN's_range": [-0.28, 0.33], "r²SCAN's_standard_error": 0.15, "methods'_agreement_beyond_0.05_eV": {"on_each_member's_sign": {"agree": 4, "disagree": 0}, "on_each_pair's_order": {"agree": 5, "disagree": 0, "too_close_to_tell": 1}}}, "barrier_eV": {"count": 4, "mean": {"r²SCAN": 1.3, "PBEsol": 1.34, "RPBE": 1.25}, "r²SCAN's_range": [0.82], "r²SCAN's_standard_error": 0.24, "methods'_agreement_beyond_0.05_eV": {"on_each_member's_sign": {"agree": 4, "disagree": 0}, "on_each_pair's_order": {"agree": 6, "disagree": 0}}}, "activation_over_the_host's_own_atom_eV": {"count": 4, "mean": {"r²SCAN": -0.41, "PBEsol": -0.41, "RPBE": -0.42}, "r²SCAN's_range": [-0.8, -0.02], "r²SCAN's_standard_error": 0.16, "methods'_agreement_beyond_0.05_eV": {"on_each_member's_sign": {"agree": 3, "disagree": 0, "too_close_to_tell": 1}, "on_each_pair's_order": {"agree": 6, "disagree": 0}}}}}, "hops": [{"hop": 1, "cell": 2, "between_sites_of": "Ti", "barrier_eV": {"r²SCAN": 0.95, "PBEsol": 1.04, "RPBE": 0.99}, "end_over_start_eV": {"r²SCAN": 0.65, "PBEsol": 0.66, "RPBE": 0.69}, "substitution_energy_eV": {"r²SCAN": 1.08, "PBEsol": 1.09, "RPBE": 0.95}, "binding_to_the_vacancy_eV": {"r²SCAN": -0.28, "PBEsol": -0.24, "RPBE": -0.25}, "activation_over_the_host's_own_atom_eV": {"r²SCAN": -0.47, "PBEsol": -0.42, "RPBE": -0.4}, "barrier_of_the_host's_own_atom_eV": {"r²SCAN": 1.7, "PBEsol": 1.71, "RPBE": 1.64}, "vacancy's_formation_energy_with_no_guest_eV": {"r²SCAN": 2.41, "PBEsol": 2.81, "RPBE": 2.27}, "log10_of_the_hop's_rate_per_s": {"100 °C": {"r²SCAN": 0.0, "PBEsol": -1.2, "RPBE": -0.5, "spread": 1.2}, "400 °C": {"r²SCAN": 6.0, "PBEsol": 5.3, "RPBE": 5.7, "spread": 0.7}}, "in_r²SCAN": {"with_no_vacancy": {"distance_from_the_site_Å": 0.2, "neighbours": {"B": {"count": 8, "shortest_Å": 2.15, "mean_Å": 2.32}, "Ti": {"count": 7, "shortest_Å": 2.68, "mean_Å": 2.99}}, "charge_e": -0.38, "volume_Å³": 15.7, "moment_μB": 0.0}, "at_the_start": {"neighbours": {"B": {"count": 8, "shortest_Å": 2.15, "mean_Å": 2.29}, "Ti": {"count": 6, "shortest_Å": 2.8, "mean_Å": 3.02}}, "charge_e": -0.26, "volume_Å³": 16.2, "moment_μB": 0.0, "atoms_near": "B -1.28 1.34 -1.11; B 0.26 -2.08 0.72; B 1.25 1.21 1.47; B 2.25 0.29 0.29; B 1.87 -1.38 0.02; B -2.06 -0.27 -1.09; B -0.66 -1.22 1.91; B -0.23 2.10 1.13; Ti -1.99 -1.95 0.22; Ti 0.60 -2.23 -1.71; Ti 1.70 -0.92 2.25; B -1.73 2.54 0.14; Ti -0.31 0.58 3.05; Ti -0.56 0.01 -3.09; B 1.40 2.77 0.66; B 2.55 1.84 -0.54; Ti 0.77 2.38 -1.99; B -1.85 -1.75 -2.16; B -0.38 -3.55 0.04"}, "at_the_top": {"neighbours": {"B": {"count": 8, "shortest_Å": 2.07, "mean_Å": 2.33}, "Ti": {"count": 4, "shortest_Å": 2.72, "mean_Å": 2.98}}, "charge_e": -0.26, "volume_Å³": 15.8, "moment_μB": 0.0}, "moving_most_across_the_top": "the guest", "at_the_end": {"neighbours": {"B": {"count": 9, "shortest_Å": 2.12, "mean_Å": 2.36}, "Ti": {"count": 4, "shortest_Å": 2.66, "mean_Å": 2.88}}, "charge_e": -0.21, "volume_Å³": 15.0, "moment_μB": 0.0}, "jump_Å": 1.97, "neighbours_left_behind": 8, "other_atoms_that_moved_over_1_Å": ["B 1.3", "B 1.2"], "band": [[0.0, 0.0], [0.1, 0.35], [0.2, 0.35], [0.2, 0.02], [0.3, -0.03], [0.8, 0.48], [1.4, 0.98], [2.0, 0.69]], "band's_warnings": ["neb_end_point"], "moved_with_spin": false, "rise_in_the_cell's_pressure_from_start_to_top_GPa": 0.44, "estimated_change_at_a_relaxed_volume_eV": {"barrier": 0.01}}, "notes_on_the_results": {"doubts": ["At the end, a host atom lies over 1 Å from its place in the hop of the host's own atom."]}}, {"hop": 2, "cell": 2, "between_sites_of": "Ti", "doubts": ["Some of these results are doubtful; see the notes after them."], "barrier_eV": {"r²SCAN": 0.82, "PBEsol": 0.81, "RPBE": 0.8}, "end_over_start_eV": {"r²SCAN": 0.47, "PBEsol": 0.65, "RPBE": 0.53}, "substitution_energy_eV": {"r²SCAN": 0.98, "PBEsol": 0.96, "RPBE": 0.86}, "binding_to_the_vacancy_eV": {"r²SCAN": 0.14, "PBEsol": 0.17, "RPBE": 0.14}, "activation_over_the_host's_own_atom_eV": {"r²SCAN": -0.8, "PBEsol": -0.82, "RPBE": -0.83}, "barrier_of_the_host's_own_atom_eV": {"r²SCAN": 1.49, "PBEsol": 1.47, "RPBE": 1.5}, "vacancy's_formation_energy_with_no_guest_eV": {"r²SCAN": 3.32, "PBEsol": 3.61, "RPBE": 3.05}, "log10_of_the_hop's_rate_per_s": {"100 °C": {"r²SCAN": 1.8, "PBEsol": 1.9, "RPBE": 2.1, "spread": 0.3}, "400 °C": {"r²SCAN": 7.0, "PBEsol": 7.1, "RPBE": 7.1, "spread": 0.1}}, "in_r²SCAN": {"with_no_vacancy": {"distance_from_the_site_Å": 0.4, "neighbours": {"B": {"count": 7, "shortest_Å": 2.18, "mean_Å": 2.32}, "Ti": {"count": 7, "shortest_Å": 2.76, "mean_Å": 3.01}}, "charge_e": -0.34, "volume_Å³": 16.0, "moment_μB": 0.0}, "at_the_start": {"neighbours": {"B": {"count": 8, "shortest_Å": 2.2, "mean_Å": 2.36}, "Ti": {"count": 6, "shortest_Å": 2.73, "mean_Å": 3.01}}, "charge_e": -0.29, "volume_Å³": 16.0, "moment_μB": 0.0}, "at_the_top": {"neighbours": {"B": {"count": 4, "shortest_Å": 2.1, "mean_Å": 2.16}, "Ti": {"count": 5, "shortest_Å": 2.6, "mean_Å": 2.9}}, "charge_e": -0.62, "volume_Å³": 19.0, "moment_μB": 0.0, "cell's_moment_μB": 0.3, "atoms_near": "B 0.91 -0.12 -1.89; B 0.92 0.67 1.77; B 1.60 1.40 -0.54; B 0.42 -1.67 -1.41; Ti -2.15 -0.97 -1.11; Ti -1.27 -0.89 2.19; Ti -0.72 1.45 -2.23; B 0.96 -0.88 2.53; B -2.72 0.34 0.89; B -0.42 -1.03 -2.85; B 2.65 1.34 1.03; Ti 0.81 2.88 1.12; B -2.97 1.28 -0.48; Ti -0.68 -3.19 0.37; B 0.51 -2.49 2.18; B 1.12 2.92 -1.21; B 0.01 1.76 2.89; B 3.25 0.87 -0.71"}, "moving_most_across_the_top": "B, 3.3 Å from the guest", "at_the_end": {"neighbours": {"B": {"count": 6, "shortest_Å": 2.09, "mean_Å": 2.22}, "Ti": {"count": 3, "shortest_Å": 2.53, "mean_Å": 2.7}}, "charge_e": -0.49, "volume_Å³": 18.6, "moment_μB": 0.0}, "jump_Å": 2.31, "neighbours_left_behind": 9, "other_atoms_that_moved_over_1_Å": [], "band": [[0.0, 0.0], [0.1, 0.05], [0.4, 0.16], [0.8, 0.22], [1.0, 0.31], [1.1, 0.46], [1.3, 0.68], [1.4, 0.76], [1.7, 0.68], [2.1, 0.48], [2.3, 0.35]], "moved_with_spin": false, "rise_in_the_cell's_pressure_from_start_to_top_GPa": -0.35, "estimated_change_at_a_relaxed_volume_eV": {"barrier": -0.01}}, "notes_on_the_results": {"doubts": ["At the end, the guest lies over 1 Å from its place in the hop of the host's own atom."]}}, {"hop": 3, "cell": 3, "between_sites_of": "Ti", "end_over_start_eV": {"r²SCAN": 0.46, "PBEsol": 0.31, "RPBE": 0.43}, "substitution_energy_eV": {"r²SCAN": 1.52, "PBEsol": 1.38, "RPBE": 1.32}, "binding_to_the_vacancy_eV": {"r²SCAN": 0.33, "PBEsol": 0.36, "RPBE": 0.31}, "activation_over_the_host's_own_atom_eV": {"r²SCAN": -0.02, "PBEsol": -0.09, "RPBE": -0.09}, "barrier_of_the_host's_own_atom_eV": {"r²SCAN": 1.51, "PBEsol": 1.51, "RPBE": 1.46}, "vacancy's_formation_energy_with_no_guest_eV": {"r²SCAN": 3.97, "PBEsol": 4.35, "RPBE": 3.72}, "log10_of_the_hop's_rate_per_s": {"100 °C": {"r²SCAN": -11.6, "PBEsol": -11.3, "RPBE": -9.9, "spread": 1.7}, "400 °C": {"r²SCAN": -0.5, "PBEsol": -0.2, "RPBE": 0.5, "spread": 1.0}}, "in_r²SCAN": {"with_no_vacancy": {"distance_from_the_site_Å": 0.2, "neighbours": {"B": {"count": 7, "shortest_Å": 2.18, "mean_Å": 2.28}, "Ti": {"count": 7, "shortest_Å": 2.78, "mean_Å": 3.09}}, "charge_e": -0.21, "volume_Å³": 15.3, "moment_μB": 0.0}, "at_the_start": {"neighbours": {"B": {"count": 8, "shortest_Å": 2.13, "mean_Å": 2.31}, "Ti": {"count": 6, "shortest_Å": 2.8, "mean_Å": 3.13}}, "charge_e": -0.17, "volume_Å³": 15.7, "moment_μB": 0.0}, "at_the_top": {"neighbours": {"B": {"count": 8, "shortest_Å": 2.06, "mean_Å": 2.31}, "Ti": {"count": 2, "shortest_Å": 3.13, "mean_Å": 3.14}}, "charge_e": -0.04, "volume_Å³": 16.2, "moment_μB": 0.0}, "moving_most_across_the_top": "the guest", "at_the_end": {"neighbours": {"B": {"count": 9, "shortest_Å": 2.19, "mean_Å": 2.39}, "Ti": {"count": 4, "shortest_Å": 2.77, "mean_Å": 2.96}}, "charge_e": -0.14, "volume_Å³": 15.6, "moment_μB": 0.0}, "jump_Å": 2.46, "neighbours_left_behind": 9, "other_atoms_that_moved_over_1_Å": [], "band": [[0.0, 0.0], [0.1, -0.04], [0.6, 0.25], [1.1, 1.37], [1.4], [1.8, 1.05], [2.2, 0.65], [2.5, 0.44]], "band's_warnings": ["neb_end_point"], "moved_with_spin": false, "rise_in_the_cell's_pressure_from_start_to_top_GPa": 0.54, "estimated_change_at_a_relaxed_volume_eV": {"barrier": 0.01}}}, {"hop": 4, "cell": 3, "between_sites_of": "Ti", "barrier_eV": {"r²SCAN": 1.6, "PBEsol": 1.71, "RPBE": 1.54}, "end_over_start_eV": {"r²SCAN": 0.38, "PBEsol": 0.34, "RPBE": 0.37}, "substitution_energy_eV": {"r²SCAN": 1.28, "PBEsol": 1.18, "RPBE": 1.14}, "binding_to_the_vacancy_eV": {"r²SCAN": -0.22, "PBEsol": -0.23, "RPBE": -0.19}, "activation_over_the_host's_own_atom_eV": {"r²SCAN": -0.33, "PBEsol": -0.31, "RPBE": -0.35}, "barrier_of_the_host's_own_atom_eV": {"r²SCAN": 2.16, "PBEsol": 2.25, "RPBE": 2.08}, "vacancy's_formation_energy_with_no_guest_eV": {"r²SCAN": 3.67, "PBEsol": 3.9, "RPBE": 3.43}, "log10_of_the_hop's_rate_per_s": {"100 °C": {"r²SCAN": -8.8, "PBEsol": -10.2, "RPBE": -7.9, "spread": 2.3}, "400 °C": {"r²SCAN": 1.1, "PBEsol": 0.4, "RPBE": 1.6, "spread": 1.2}}, "in_r²SCAN": {"with_no_vacancy": {"distance_from_the_site_Å": 0.2, "neighbours": {"B": {"count": 8, "shortest_Å": 2.24, "mean_Å": 2.34}, "Ti": {"count": 8, "shortest_Å": 2.69, "mean_Å": 3.02}}, "charge_e": -0.37, "volume_Å³": 15.7, "moment_μB": 0.0}, "at_the_start": {"neighbours": {"B": {"count": 8, "shortest_Å": 2.23, "mean_Å": 2.33}, "Ti": {"count": 7, "shortest_Å": 2.7, "mean_Å": 3.04}}, "charge_e": -0.28, "volume_Å³": 16.3, "moment_μB": 0.0}, "at_the_top": {"neighbours": {"B": {"count": 5, "shortest_Å": 2.06, "mean_Å": 2.22}, "Ti": {"count": 4, "shortest_Å": 2.53, "mean_Å": 2.86}}, "charge_e": -0.29, "volume_Å³": 16.8, "moment_μB": 0.0, "atoms_near": "B -1.84 0.56 0.74; B -0.25 -1.92 0.99; B -1.66 0.75 -1.23; B 2.04 0.38 -0.82; B -1.41 2.00 0.15; Ti 2.06 -0.96 1.10; B 1.62 2.07 -0.69; B -1.42 -0.58 -2.37; Ti 0.33 1.36 -2.59; Ti -1.09 -0.61 2.68; B 1.13 0.56 2.69; Ti -2.62 -1.49 -0.17; B -0.70 -2.98 -0.27; B 0.11 -1.07 -3.13; B 0.45 3.17 -1.06; B -0.64 3.45 0.25; B -3.17 0.11 1.53"}, "moving_most_across_the_top": "the guest", "at_the_end": {"neighbours": {"B": {"count": 9, "shortest_Å": 2.13, "mean_Å": 2.37}, "Ti": {"count": 5, "shortest_Å": 2.73, "mean_Å": 3.06}}, "charge_e": -0.13, "volume_Å³": 15.8, "moment_μB": 0.0}, "jump_Å": 2.98, "neighbours_left_behind": 11, "other_atoms_that_moved_over_1_Å": [], "band": [[0.0, 0.0], [0.6, 0.38], [1.1, 1.13], [1.6], [2.0, 1.37], [2.5, 0.98], [3.0, 0.52]], "moved_with_spin": false, "rise_in_the_cell's_pressure_from_start_to_top_GPa": 0.33, "estimated_change_at_a_relaxed_volume_eV": {"barrier": 0.01}}}], "run_times": ["r²SCAN relaxations and elastic bands in our DFT code, for a hop into a vacancy, 8 runs (119 atoms): 22 to 36 s each on one H200.", "searches for lower electronic states, and single points in r²SCAN, PBEsol and RPBE, in our DFT code, 10 runs (119 to 120 atoms): 23 to 82 s each on one H200.", "a search for paths on the learned potential PET-MAD-S 1.6, 4 runs (119 atoms): 876 to 1,016 s each on 4 vCPUs (AMD EPYC).", "r²SCAN relaxations in our DFT code, of a guest on the host's site, 4 runs (120 atoms): 80 to 88 s each on 8 vCPUs (AMD EPYC).", "searches for lower electronic states, and single points in r²SCAN, PBEsol and RPBE, in our DFT code, 4 runs (120 atoms): 453 to 536 s each on 16 vCPUs (AMD EPYC).", "r²SCAN relaxation of an element's crystal in our DFT code, 2 runs (1 to 2 atoms): 9 to 12 s each on 8 vCPUs (AMD EPYC).", "PBEsol relaxation of an element's crystal in our DFT code, 2 runs (1 to 2 atoms): 7 to 8 s each on 8 vCPUs (AMD EPYC).", "RPBE relaxation of an element's crystal in our DFT code, 2 runs (1 to 2 atoms): 8 to 9 s each on 8 vCPUs (AMD EPYC).", "searches for lower electronic states, and single points in r²SCAN, PBEsol and RPBE, in our DFT code (120 atoms): 32 s on one H100."]}